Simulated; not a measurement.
{"formula": "Ag2In2Bi", "space_group": "P4/mbm", "property": "Bader charges", "method": {"name": "r²SCAN, with Bader's analysis of the density", "program": "our DFT code", "known_error": "In our tests on over 100 crystals, our DFT code's and VASP's mean charges of an element differed by 0.01 e in the median, and by about 0.3 e at most, in perchlorates, where our DFT code's match a calculation with all the electrons."}, "notes": ["A Bader charge is not an oxidation state: in a salt it's usually smaller, and in an alloy it also counts how the atoms share the space.", "Our own script averages the atoms' charges, and gives any maximum of the density on a bond between two like atoms of a non-metal or metalloid to those atoms.", "Electrons between the atoms, as in an electride, count as an atom's unless the density has a maximum there.", "The values leave out spin–orbit coupling."], "structure": {"cell": {"a": 8.208, "c": 3.475}, "sites": [["Ag", "4g", 0.1242, 0.6242, 0], ["In", "4h", 0.3285, 0.8285, 0.5], ["Bi", "2a", 0, 0, 0]], "relaxed_in": "r²SCAN", "starting_structure": "a calculated one from the Alexandria database"}, "values": {"mean_charges_e": {"Ag": -0.29, "In": 0.32, "Bi": -0.07}, "mean_basin_volumes_Å3": {"Ag": 21.1, "In": 22.2, "Bi": 30.3}}, "ground_state": {"method": "r²SCAN", "program": "our DFT code", "energy_above_hull_meV_per_atom": 143, "magnetic_order": "none"}, "run_times": {"this_property": ["Our DFT code, r²SCAN single point with Bader charges (10 atoms, 400 k-points): 39 s on 4 vCPUs (Intel Xeon)."]}}